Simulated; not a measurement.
{"material": "amorphous SiO₂/largely crystalline HfO₂ with an oxide layer of 50% Ce and 50% Ga", "family": "dipole layers between amorphous silica and largely crystalline hafnia", "design": {"dopant": "Ce", "codopant": "Ga", "share": 50}, "added_cations_1e14_per_cm2": {"Ce": 3.63, "Ga": 3.63}, "method": "Learned potentials made this structure. NEP89 quenched the two films, and PET-MAD relaxed them, and then, with every mass set to 25 u, melted the middle of the stack at 5000 K, held it at 3200 K for 4.5 ps, cooled it to 1400 K in 9 ps and then to 100 K, and relaxed it. r²SCAN at 500 eV (PAW, Γ point, dipole correction) then relaxed it for up to 12 steps, towards 0.12 eV/Å. Atoms tagged 0 stayed where the potentials put them, and those tagged 2 moved as one body. The undoped stacks' and crystalline oxides' values were calculated beforehand in the DFT code, with the same PAW files. A threshold shift is the vacuum step of a blank, which is the same stack with a layer of HfO₂, less this stack's.", "check_against_measurements": "This method missed its check: for six elements, differences between mean shifts were 0.32 V off, where 0.25 was allowed and predicting no change gives 0.44. That supports a large change's direction, and not its size. The other quantities are unchecked. No measured shift was compared for Ce. No measured shift was compared for Ga.", "limits": "There is no silicon channel, gate metal or fixed charge, and the layer was put at the interface by hand. The potentials have no explicit long-range electrostatics. PET-MAD's energies favour large dipoles more than r²SCAN's do, so it probably exaggerates differences between layers. The slab's free faces can set its gap. The melt's height is fixed by an assumed volume for each oxide, which the added thickness mostly repeats.", "note": "This is one small glass. Its step scatters from glass to glass by 0.6 to 1.2 V, depending on the layer, so only the mean of many is a prediction. A state's shares are as the DFT code divides it among the atoms, and another division would give other shares.", "zero_of_the_shifts": "The blank only adds HfO₂ to HfO₂, which should shift nothing, yet its vacuum step lies 0.26 ± 0.05 V from that of the stack with no layer, for an unknown cause. So the zero of these shifts is unsure by about that much, and those from the blank were mostly more negative than the measured ones. This layer's mean shift is negative from the blank and positive from the stack with no layer, so the calculation doesn't show which way it moves a threshold.", "threshold_shift_of_all_cells_V": {"mean": -0.253, "standard_error": 0.059, "cells": 126, "mean_from_the_stack_with_no_layer": 0.024}, "r2SCAN": {"vacuum_step_hafnia_less_silica_eV": -0.554, "slab_gap_eV": 1.585, "highest_filled_state_shares": {"O": 0.93, "Si": 0.0, "Hf": 0.02, "Ga": 0.02, "Ce": 0.03}, "lowest_empty_state_shares": {"O": 0.04, "Si": 0.0, "Hf": 0.0, "Ga": 0.0, "Ce": 0.96}, "threshold_shift_V": -1.039, "largest_force_left_eV_per_angstrom": 0.098, "dopants": {"Ce": {"effective_coordination_number": 4.59, "oxygen_bond_angstrom": 2.197, "share_of_its_oxygens_on_Si": 0.12, "share_of_its_oxygens_on_Hf": 0.62}, "Ga": {"effective_coordination_number": 4.68, "oxygen_bond_angstrom": 1.93, "share_of_its_oxygens_on_Si": 0.0, "share_of_its_oxygens_on_Hf": 0.82}}, "Si_O_Si_bridges": 47, "oxygens_on_one_Si": 2, "O_O_bonds": 0}, "structure_from_the_learned_potentials": {"cell_angstrom": [10.5, 10.5, 29.0], "elements": "O O O Si O O Si O O Si Si Si O O Si Si O Si O Si O Si Si Si O O Si O Si O O O Si Si O O Si O O Si O O Si O O O O O O O O O O Si O Si Si O O Si O O O O O O O O Si O O O O O O O Hf Hf Hf Hf Hf Hf O Hf O Hf O O O O Hf O Hf O O O Hf O O Hf O O O O O O Hf Hf O O O O Hf Hf O O O O O O O O O O Hf O O O O O Hf Hf Hf Hf O Hf O Hf O O O O O Hf O O Ga O Ga Ga Ga O O O O O O Ce O O O Ce Ce Ce O O", "tags": "1001000010000011101111011111001000101000010000101111001100011000011101012112222121111112122211222211221111112121212121112122212122112222121212211111111111111111111111", "positions_angstrom": [[3.527, 6.983, 16.852], [1.394, 6.51, 7.45], [8.62, 4.161, 5.193], [0.413, 6.598, 11.062], [8.257, 10.079, 8.732], [5.277, 7.773, 5.664], [3.845, 8.242, 6.232], [9.301, 0.424, 6.631], [5.098, 8.329, 10.196], [4.896, 7.31, 8.943], [1.675, 0.043, 8.818], [8.517, 4.153, 8.321], [9.757, 8.275, 7.364], [2.667, 0.768, 7.781], [8.436, 9.99, 10.374], [7.02, 2.25, 11.065], [5.68, 2.337, 11.985], [6.628, 7.547, 6.518], [4.231, 5.974, 9.626], [2.679, 0.144, 11.852], [4.05, 2.204, 9.932], [7.492, 7.643, 12.336], [4.367, 3.67, 6.235], [4.682, 8.267, 11.774], [10.0, 10.012, 10.826], [9.866, 5.479, 11.708], [8.372, 4.948, 11.255], [0.357, 7.842, 12.116], [2.022, 5.938, 6.068], [6.277, 7.185, 8.085], [7.935, 8.579, 11.079], [3.202, 4.806, 6.101], [3.911, 0.792, 6.771], [8.727, 9.536, 7.282], [6.544, 2.605, 9.541], [3.847, 7.892, 7.836], [0.004, 9.47, 12.304], [3.892, 2.138, 5.813], [4.679, 3.568, 7.825], [0.535, 7.675, 8.171], [0.061, 2.708, 6.362], [8.032, 3.402, 11.638], [7.195, 4.681, 5.863], [7.486, 8.92, 6.451], [1.434, 8.998, 8.414], [0.747, 5.16, 5.351], [9.432, 6.113, 16.546], [3.81, 9.864, 5.99], [10.49, 7.098, 9.592], [7.658, 0.765, 11.032], [5.984, 8.133, 12.739], [1.39, 10.207, 12.697], [7.202, 4.192, 7.401], [10.064, 4.243, 6.012], [7.308, 6.061, 11.815], [3.44, 5.689, 11.04], [5.148, 2.332, 8.753], [7.341, 6.294, 5.802], [0.371, 0.977, 8.617], [4.154, 2.64, 11.495], [2.299, 0.063, 10.29], [2.702, 7.331, 5.478], [9.688, 4.899, 7.464], [8.979, 2.593, 8.437], [5.714, 4.137, 5.385], [1.833, 5.842, 10.929], [3.787, 4.216, 11.602], [8.317, 4.991, 9.655], [9.943, 1.676, 7.486], [3.895, 6.871, 12.058], [5.21, 1.019, 7.767], [3.881, 9.597, 12.162], [9.959, 0.877, 23.807], [1.219, 7.023, 18.045], [8.145, 1.705, 18.031], [1.21, 3.27, 21.791], [2.962, 4.687, 22.273], [1.21, 2.025, 23.379], [8.216, 7.269, 23.382], [9.937, 5.809, 18.51], [6.462, 4.688, 22.272], [8.29, 8.518, 19.697], [2.914, 9.777, 20.098], [6.385, 0.507, 17.687], [6.581, 4.394, 16.503], [2.953, 0.226, 18.257], [4.528, 4.283, 18.003], [8.221, 8.519, 21.8], [10.087, 4.494, 20.147], [1.211, 5.798, 21.992], [9.962, 9.934, 22.285], [1.213, 8.519, 21.799], [1.228, 3.089, 19.664], [5.092, 6.741, 19.044], [9.966, 8.566, 23.762], [2.961, 8.568, 23.755], [8.211, 2.022, 23.377], [2.959, 3.32, 23.748], [2.923, 1.886, 19.724], [4.846, 3.165, 16.201], [9.96, 3.318, 23.753], [4.71, 0.549, 21.988], [1.097, 9.778, 18.212], [3.138, 1.649, 12.267], [2.904, 7.293, 19.953], [9.977, 1.96, 19.762], [3.084, 5.924, 18.527], [6.488, 5.602, 18.179], [4.713, 5.802, 21.984], [2.972, 4.442, 20.142], [6.459, 3.319, 23.743], [6.462, 4.406, 20.016], [2.959, 9.936, 22.281], [8.102, 2.964, 19.684], [2.966, 6.125, 23.801], [6.481, 9.294, 20.187], [8.213, 0.546, 21.993], [8.448, 4.264, 18.173], [6.118, 6.926, 16.457], [1.318, 4.455, 18.069], [2.961, 0.879, 23.804], [10.034, 7.26, 19.928], [1.209, 0.547, 21.994], [4.708, 3.275, 21.789], [6.461, 9.936, 22.281], [9.912, 9.793, 20.128], [6.463, 6.125, 23.8], [4.766, 9.536, 18.34], [8.217, 3.27, 21.791], [8.214, 5.798, 21.989], [9.952, 0.542, 18.258], [4.645, 2.959, 19.643], [4.71, 2.025, 23.373], [4.714, 7.272, 23.379], [9.962, 6.124, 23.805], [9.963, 4.685, 22.277], [9.387, 9.802, 13.386], [1.213, 7.27, 23.383], [8.195, 4.56, 14.417], [6.464, 8.567, 23.753], [6.44, 1.833, 16.049], [4.712, 8.524, 21.797], [6.459, 0.879, 23.801], [1.205, 8.39, 19.698], [8.219, 7.43, 13.776], [4.551, 1.587, 17.76], [1.402, 3.194, 16.572], [7.974, 6.777, 18.746], [4.677, 8.396, 19.886], [1.84, 7.915, 16.328], [4.804, 8.444, 16.708], [3.037, 9.424, 16.48], [6.241, 9.64, 16.213], [10.459, 3.659, 15.583], [9.507, 0.76, 16.165], [8.344, 9.653, 18.001], [6.327, 1.829, 19.672], [6.392, 5.742, 14.676], [0.051, 8.523, 15.783], [1.192, 1.796, 17.83], [1.522, 6.521, 15.039], [8.777, 9.362, 15.453], [8.412, 3.013, 16.054], [10.17, 5.934, 14.673], [2.963, 2.935, 15.809], [5.009, 4.296, 14.504]]}, "structure_after_r2SCAN": {"cell_angstrom": [10.5, 10.5, 29.0], "elements": "O O O Si O O Si O O Si Si Si O O Si Si O Si O Si O Si Si Si O O Si O Si O O O Si Si O O Si O O Si O O Si O O O O O O O O O O Si O Si Si O O Si O O O O O O O O Si O O O O O O O Hf Hf Hf Hf Hf Hf O Hf O Hf O O O O Hf O Hf O O O Hf O O Hf O O O O O O Hf Hf O O O O Hf Hf O O O O O O O O O O Hf O O O O O Hf Hf Hf Hf O Hf O Hf O O O O O Hf O O Ga O Ga Ga Ga O O O O O O Ce O O O Ce Ce Ce O O", "tags": "1001000010000011101111011111001000101000010000101111001100011000011101012112222121111112122211222211221111112121212121112122212122112222121212211111111111111111111111", "positions_angstrom": [[3.622, 6.981, 16.554], [1.394, 6.51, 7.45], [8.62, 4.161, 5.193], [0.424, 6.603, 11.038], [8.257, 10.079, 8.732], [5.277, 7.773, 5.664], [3.845, 8.242, 6.232], [9.301, 0.424, 6.631], [5.079, 8.344, 10.183], [4.896, 7.31, 8.943], [1.675, 0.043, 8.818], [8.517, 4.153, 8.321], [9.757, 8.275, 7.364], [2.667, 0.768, 7.781], [8.462, 9.993, 10.355], [7.034, 2.237, 11.037], [5.698, 2.318, 11.958], [6.628, 7.547, 6.518], [4.242, 5.971, 9.619], [2.678, 0.143, 11.853], [4.056, 2.196, 9.929], [7.51, 7.658, 12.258], [4.367, 3.67, 6.235], [4.685, 8.269, 11.764], [10.037, 9.986, 10.754], [9.871, 5.486, 11.671], [8.374, 4.949, 11.238], [0.371, 7.845, 12.086], [2.022, 5.938, 6.068], [6.277, 7.185, 8.085], [7.944, 8.565, 10.993], [3.202, 4.806, 6.101], [3.911, 0.792, 6.771], [8.727, 9.536, 7.282], [6.553, 2.598, 9.518], [3.847, 7.892, 7.836], [0.004, 9.476, 12.255], [3.892, 2.138, 5.813], [4.679, 3.568, 7.825], [0.535, 7.675, 8.171], [0.061, 2.708, 6.362], [8.052, 3.395, 11.582], [7.195, 4.681, 5.863], [7.486, 8.92, 6.451], [1.434, 8.998, 8.414], [0.747, 5.16, 5.351], [9.395, 6.262, 16.311], [3.81, 9.864, 5.99], [10.485, 7.084, 9.574], [7.686, 0.76, 11.024], [6.014, 8.157, 12.693], [1.373, 10.22, 12.681], [7.202, 4.192, 7.401], [10.064, 4.243, 6.012], [7.294, 6.071, 11.75], [3.455, 5.684, 11.033], [5.148, 2.332, 8.753], [7.341, 6.294, 5.802], [0.371, 0.977, 8.617], [4.165, 2.631, 11.491], [2.313, 0.058, 10.285], [2.702, 7.331, 5.478], [9.688, 4.899, 7.464], [8.979, 2.593, 8.437], [5.714, 4.137, 5.385], [1.849, 5.859, 10.923], [3.785, 4.205, 11.572], [8.314, 5.008, 9.638], [9.943, 1.676, 7.486], [3.933, 6.856, 12.056], [5.21, 1.019, 7.767], [3.865, 9.578, 12.168], [10.021, 0.925, 23.519], [1.296, 7.045, 17.757], [8.184, 1.656, 17.829], [1.272, 3.318, 21.503], [3.025, 4.735, 21.984], [1.272, 2.072, 23.091], [8.278, 7.317, 23.094], [9.995, 5.848, 18.218], [6.524, 4.736, 21.984], [8.369, 8.521, 19.43], [2.933, 9.842, 19.821], [6.427, 0.5, 17.495], [6.625, 4.357, 16.255], [2.998, 0.253, 17.987], [4.567, 4.294, 17.721], [8.283, 8.566, 21.511], [10.14, 4.535, 19.856], [1.274, 5.846, 21.704], [10.025, 9.981, 21.997], [1.276, 8.567, 21.511], [1.28, 3.134, 19.394], [5.163, 6.734, 18.78], [10.028, 8.613, 23.473], [3.023, 8.615, 23.467], [8.273, 2.07, 23.089], [3.022, 3.368, 23.459], [2.971, 1.936, 19.435], [4.899, 3.123, 15.956], [10.022, 3.366, 23.464], [4.773, 0.597, 21.7], [1.162, 9.796, 17.907], [3.151, 1.64, 12.265], [2.992, 7.357, 19.642], [10.044, 1.999, 19.498], [3.147, 5.945, 18.242], [6.555, 5.609, 17.905], [4.775, 5.85, 21.696], [3.031, 4.496, 19.858], [6.521, 3.366, 23.455], [6.534, 4.427, 19.721], [3.022, 9.983, 21.993], [8.166, 2.988, 19.414], [3.028, 6.172, 23.512], [6.559, 9.357, 19.854], [8.276, 0.593, 21.705], [8.552, 4.233, 17.86], [6.213, 6.941, 16.212], [1.39, 4.486, 17.784], [3.023, 0.927, 23.515], [10.113, 7.291, 19.637], [1.271, 0.595, 21.706], [4.771, 3.323, 21.5], [6.523, 9.984, 21.992], [9.978, 9.828, 19.843], [6.525, 6.173, 23.511], [4.782, 9.528, 18.084], [8.279, 3.318, 21.503], [8.276, 5.846, 21.7], [10.028, 0.57, 18.013], [4.693, 2.996, 19.383], [4.772, 2.073, 23.085], [4.776, 7.319, 23.09], [10.024, 6.171, 23.516], [10.025, 4.733, 21.988], [9.317, 9.819, 13.242], [1.275, 7.318, 23.095], [8.266, 4.562, 14.182], [6.526, 8.615, 23.464], [6.51, 1.794, 15.822], [4.774, 8.572, 21.508], [6.521, 0.926, 23.513], [1.276, 8.426, 19.41], [8.27, 7.43, 13.659], [4.615, 1.579, 17.512], [1.454, 3.216, 16.309], [8.021, 6.755, 18.555], [4.75, 8.387, 19.612], [1.935, 7.926, 16.024], [4.865, 8.447, 16.447], [3.124, 9.434, 16.179], [6.332, 9.624, 16.019], [10.494, 3.725, 15.377], [9.528, 0.79, 15.926], [8.482, 9.596, 17.708], [6.365, 1.864, 19.422], [6.429, 5.7, 14.45], [0.18, 8.52, 15.454], [1.231, 1.822, 17.56], [1.626, 6.471, 14.796], [8.804, 9.289, 15.338], [8.462, 2.952, 15.811], [10.241, 5.934, 14.476], [3.012, 2.896, 15.56], [5.076, 4.207, 14.246]]}, "run_times": ["melt and quench of 2 cells with the learned potential PET-MAD, 64 runs (166 atoms): 2,570 to 5,156 s each on 4 vCPUs (AMD EPYC, Intel Xeon).", "r²SCAN relaxation, 128 runs (166 atoms): 388 to 4,850 s each on 16 vCPUs (AMD EPYC, Intel Xeon).", "HSE06 single point, 4 runs (166 atoms): 879 to 1,239 s each on 16 vCPUs (AMD EPYC, Intel Xeon)."]}